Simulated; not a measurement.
{"formula": "Mg6PtAu5", "space_group": "Immm", "property": "Bader charges", "method": {"name": "r²SCAN, with Bader's analysis of the density", "program": "our DFT code", "known_error": "In our tests on over 100 crystals, our DFT code's and VASP's mean charges of an element differed by 0.01 e in the median, and by about 0.3 e at most, in perchlorates, where our DFT code's match a calculation with all the electrons."}, "notes": ["A Bader charge is not an oxidation state: in a salt it's usually smaller, and in an alloy it also counts how the atoms share the space.", "Our own script averages the atoms' charges, and gives any maximum of the density on a bond between two like atoms of a non-metal or metalloid to those atoms.", "Electrons between the atoms, as in an electride, count as an atom's unless the density has a maximum there.", "The values leave out spin–orbit coupling."], "values": {"mean_charges_e": {"Mg": 1.62, "Pt": -1.98, "Au": -1.55}, "mean_basin_volumes_Å3": {"Mg": 5.6, "Pt": 29.8, "Au": 28.5}}, "structure": {"cell": {"a": 4.585, "b": 6.526, "c": 13.758}, "sites": [["Mg", "4g", 0, 0.242, 0], ["Mg", "8l", 0, 0.2539, 0.3366], ["Pt", "2b", 0, 0.5, 0.5], ["Au", "2c", 0.5, 0.5, 0], ["Au", "4i", 0, 0, 0.1683], ["Au", "4j", 0.5, 0, 0.3331]], "relaxed_in": "r²SCAN", "starting_structure": "a calculated one from the Alexandria database"}, "ground_state": {"method": "r²SCAN", "program": "our DFT code", "energy_above_hull_meV_per_atom": 7, "magnetic_order": "none"}, "run_times": {"this_property": ["Our DFT code, r²SCAN single point with Bader charges (12 atoms, 480 k-points): 11 s on 16 vCPUs (AMD EPYC)."]}}